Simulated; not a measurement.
{"fragment": "RuO(EtCp)", "formula": "RuC7H9O", "covered_by": "O*, 16 in the cell, or 11.8 a nm²", "abbreviations": {"EtCp": "ethylcyclopentadienyl, C7H9"}, "face": "Ru(10-15)", "about": "Part of a network of reactions for the thermal atomic layer deposition of Ru on itself. The slab was cut from the crystal at rev-vdW-DF2's lattice (a = 2.711, c = 4.276 Å), and is 7.2 Å thick, with its lowest 50% of atoms held. It has narrow (0001) terraces, between steps of both close-packed sorts. In rev-vdW-DF2's tests of this slab with Cl, CO and an adatom, a finer k-mesh than the energies' moved an energy of adsorption by up to 0.01 eV (0.6%), a wider cell (where the site was the same) by 0.01 eV (0.6%), and more held layers by 0.13 eV (7.0%), where the percentages are of those energies' mean size.", "method": "Plane-wave PAW DFT in our DFT code. rev-vdW-DF2 made the structures and vibrations, from starts that learned potentials proposed, and r²SCAN+rVV10, optB88-vdW and RPBE are single points on those structures. optB88-vdW is close kin to rev-vdW-DF2, so their agreement shows little. RPBE has no dispersion, so it binds large fragments too weakly, to the slab and to each other. A star marks what is adsorbed. Energies are electronic, with no zero-point energy unless they say so. PET-MAD ran with D3 dispersion. The slab is Ru80, with its lowest 40 atoms held, in a cell of 1.35 nm² by 27.5 Å, with a dipole correction. Its k-mesh is 2×2 shifted for structures and 3×3 for energies, which are extrapolated from a Gaussian smearing of 0.2 eV. Each energy had a search for lower electronic states. rev-vdW-DF2's also tested for a magnet, and the other methods have spin only where it found one. In a bond or a structure the slab's atoms are marked (s) and the layer's (l), and z is from the slab's highest atom under the layer alone. Atoms count as bonded within 1.22 times the sum of their covalent radii plus 0.1 Å, and hollows of different stacking aren't told apart. Wavenumbers are with the slab held still, so by the reduced mass the stretch of a bond to one of its atoms is too low, by up to about half where that atom is much the lighter. The layer is held still too, so the stretch of a heavy atom's bond to one of its light atoms can be several times too low. The layer's copies are spectators, and whatever the equation names is added to them. Every structure has that same count, which stay whole on the slab but are arranged anew, and its energy is taken against the layer alone, as its own search arranged it, which needn't be the lowest way. What is added can squeeze the spectators into the rest of a small cell, which can cost more than on a wide face at this coverage. Only a metal atom that is added, bare or in a complex, may bond to spectators, and not if one of its ligands is their like. Any other bond to one counts as another species, and so as another step. Whether such a layer would form, or last at a process's temperature, isn't tested here.", "the_layer_alone_in_rev-vdW-DF2": {"copies_by_their_bonds": {"O to 3 Ru": 12, "O to 2 Ru": 4}}, "known_errors": ["Against 9 binding energies of H, O and small molecules on Ru, Rh and Ir, derived from measurements, the mean absolute error was 0.33 eV (29% of the mean size) in rev-vdW-DF2, 0.49 (43%) in r²SCAN+rVV10, 0.33 (29%) in optB88-vdW and 0.29 (25%) in RPBE. In rev-vdW-DF2, all of them were too strong. RPBE's error is mostly that of NH₃ and two alkanes, which it binds too weakly or not at all. In rev-vdW-DF2, 7 differences between them of over 0.2 eV (0.61 on average) were 25% off, and 100% had the right sign. So rev-vdW-DF2 missed our pass mark (0.2 eV and 25%, with differences under 50% off and 85% right in sign). Trends between faces are barely tested. No measured case had a halogen, a precursor or a large ligand, or was on Mo or a compound.", "In all 26 whole reactions that were checked against tabulated enthalpies (of metal halides, carbonyls and RuO₄), all four methods put the way from the gaseous precursor to the film too far uphill, by a mean 1.6 to 1.9 eV a molecule (47% to 57% of the mean size). Their spread doesn't show this error, and how it's shared among the steps is unknown.", "That check is of clean faces. Among spectators only two values were checked, water's binding among O on Ru and CO's barrier to burning among O on Rh (with 0.44 of a layer, against the measured 0.5), and the mean absolute error was 0.18 eV (20% of the mean size) in rev-vdW-DF2, 0.33 (37%) in r²SCAN+rVV10, 0.18 (21%) in optB88-vdW and 0.27 (30%) in RPBE. These are too few for a pass.", "A lower arrangement may exist. A fragment that is no step's reactant has seldom had such a start.", "Of 161 random states and tops on covered faces, a search twice as long from another seed found one lower by over 0.1 eV for 29 (18%), by 1.12 eV at most, and only a higher one for 25. It found one for 1 of the 2 that had none.", "In 14 random cases with no spin in the narrower cells, VASP's r²SCAN+rVV10 gave the saddles' heights over their two ends within 0.008 eV of this program's on average (1.0% of their mean size), and 0.04 eV at worst."], "search": "The learned potential PET-MAD relaxed 64 starts, and then 32 changes to the lowest. Some were set aside, as it bonded to a spectator (28 starts); two spectators came within bonding distance (1 start). Another learned potential relaxed the lowest again. DFT relaxed 3 of the proposed structures.", "reaction": "Ru(solid) + 7 CH4(g) + H2O(g) → RuO(EtCp)* + 10.5 H2(g)", "its_energy_eV": {"covered": {"rev-vdW-DF2": 7.21, "r²SCAN+rVV10": 8.0, "optB88-vdW": 7.04, "RPBE": 9.85, "range": "2.81 eV, 35% of their mean size (0.96 eV without RPBE)", "signs": "agree"}, "clean": {"rev-vdW-DF2": 4.37, "r²SCAN+rVV10": 4.89, "optB88-vdW": 4.5, "RPBE": 7.4}}, "rise_from_the_clean_face_eV": {"rev-vdW-DF2": 2.84, "r²SCAN+rVV10": 3.11, "optB88-vdW": 2.54, "RPBE": 2.46, "range": "0.65 eV, 24% of their mean size (0.57 eV without RPBE)", "signs": "agree"}, "in_rev-vdW-DF2": {"bonded": "Ru to 5 Ru; O to 2 Ru", "bonded_on_the_clean_face": "Ru to 5 Ru; H to 1 Ru; C to 1 Ru (×4); C to 2 Ru; O to 2 Ru", "bonds_to_the_slab_Å": {"Ru1–Ru(s)": [2.82, 2.83, 2.83, 2.85, 2.89], "O18–Ru(s)": [1.97, 1.97]}, "own_bonds_Å": {"C2–C6": 1.54, "Ru1–C9": 2.32, "C6–C9": 1.49, "Ru1–C10": 2.24, "C9–C10": 1.44, "Ru1–C12": 2.23, "C10–C12": 1.42, "Ru1–C14": 2.24, "C12–C14": 1.43, "Ru1–C16": 2.24, "C9–C16": 1.43, "C14–C16": 1.43, "Ru1–O18": 1.94}, "bader_charge_e": 0.24, "bader_charges_e": {"Ru1": 0.66, "C2": 0.03, "C6": 0.07, "C9": -0.02, "C10": -0.09, "C12": -0.08, "C14": -0.12, "C16": -0.09, "O18": -0.79}, "work_function_eV": {"the_layer_alone": 6.55, "with_it": 5.25}, "wavenumbers_cm-1": "41 55 82 94 113 126 137 201 216 222 320 337 361 426 482 548 566 584 610 672 785 813 842 852 891 899 946 962 1014 1023 1041 1048 1060 1202 1233 1255 1293 1353 1355 1366 1393 1437 1447 1449 1472 2953 2963 3003 3025 3032 3070 3136 3137 3166", "to_the_nearest_spectators_Å": ["H15–O(l) 1.82", "H13–O(l) 2.13", "O18–O(l) 2.71"], "structure_Å": "Ru1 0.00 0.00 1.01; C2 1.59 -0.53 5.44; H3 1.01 -1.43 5.66; H4 1.07 0.33 5.89; H5 2.57 -0.63 5.92; C6 1.78 -0.34 3.92; H7 2.30 -1.21 3.50; H8 2.39 0.55 3.73; C9 0.45 -0.19 3.28; C10 -0.23 1.04 2.98; H11 0.19 2.04 3.11; C12 -1.53 0.73 2.47; H13 -2.31 1.44 2.23; C14 -1.63 -0.70 2.38; H15 -2.51 -1.27 2.11; C16 -0.39 -1.26 2.82; H17 -0.13 -2.32 2.83; O18 1.91 0.19 1.29; Ru(s) 0.73 0.08 -1.78; Ru(s) -1.36 -1.41 -1.02; Ru(s) -1.65 1.10 -1.01; Ru(s) 2.37 -1.14 -0.09; Ru(s) 2.06 1.61 -0.07; O(l) -3.88 -1.90 1.09; O(l) -4.04 0.89 1.10; O(l) 4.24 -0.96 0.54"}, "notes": ["RuO(EtCp)* is bound differently on the clean face (Ru to 5 Ru; H to 1 Ru; C to 1 Ru (×4); C to 2 Ru; O to 2 Ru), so the two faces' values are of unlike states."], "doubts": ["Some of these results are doubtful; see the notes after them."], "notes_on_the_results": {"doubts": ["RuO(EtCp)* on the clean face has a ring that lies on the slab, and holds its Ru by only one carbon, so it's well on the way to splitting."]}, "run_times": ["a search for a fragment's layers with the learned potential PET-MAD (112 atoms): 3,385 s on 16 vCPUs (AMD EPYC).", "anneals by molecular dynamics, and relaxations with a learned potential, and not DFT (96 atoms): 122 s on one shared H100.", "relaxations with a learned potential, and not DFT, 2 runs (96 to 114 atoms): 1 to 2 s each on one shared H100.", "rev-vdW-DF2 relaxation of a slab in our DFT code, 8 runs (96 to 114 atoms): 98 to 724 s each on 16 vCPUs (AMD EPYC, Intel Xeon).", "rev-vdW-DF2 single point on a slab in our DFT code, with a search for lower electronic states, 4 runs (96 to 114 atoms): 75 to 879 s each on 16 vCPUs (AMD EPYC, Intel Xeon).", "a search for a fragment's poses with the learned potential PET-MAD (98 atoms): 1,183 s on 16 vCPUs (Intel Xeon).", "a search for a fragment's poses among spectators with the learned potential PET-MAD (114 atoms): 944 s on 16 vCPUs (Intel Xeon).", "r²SCAN+rVV10 single point on a slab in our DFT code, with a search for lower electronic states, 2 runs (96 to 114 atoms): 293 to 558 s each on 16 vCPUs (AMD EPYC, Intel Xeon).", "optB88-vdW single point on a slab in our DFT code, with a search for lower electronic states, 2 runs (96 to 114 atoms): 75 to 150 s each on 16 vCPUs (AMD EPYC, Intel Xeon).", "RPBE single point on a slab in our DFT code, with a search for lower electronic states, 2 runs (96 to 114 atoms): 82 to 255 s each on 16 vCPUs (AMD EPYC, Intel Xeon).", "rev-vdW-DF2 force constants of an adsorbate by finite differences in our DFT code, 3 runs (114 atoms): 1,110 to 3,585 s each on 16 vCPUs (AMD EPYC, Intel Xeon)."]}